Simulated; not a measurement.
{"formula": "InSb", "space_group": "F-43m", "property": "an insulator's quasiparticle gap, as photoemission measures it", "method": {"name": "G₀W₀, starting from the crystal as relaxed in r²SCAN+rVV10", "program": "dft", "settings": {"start": "PBE"}, "in_general": "One step of many-body perturbation theory corrects a starting functional's band edges for screened exchange and correlation. Excitons, phonons and spin–orbit coupling, which usually lower absorption edges, are left out. Started from r²SCAN it averaged 0.1 eV above 24 simple solids' measured gaps, and started from HSE06 0.3, scattering by 0.2. From r²SCAN, shallow filled d levels left gaps too narrow, by 1.4 eV in CuCl and 0.5 in ZnO, probably partly because our basis is incomplete. The DFT code calculates the quasiparticle levels. Our own scripts extrapolate them in plane waves and k-points, interpolate the corrections onto the crystal's denser bands, and for heavy atoms may estimate spin–orbit coupling from its effect in r²SCAN."}, "structure": {"cell": {"a": 6.522}, "sites": [["In", "4a", 0, 0, 0], ["Sb", "4c", 0.25, 0.25, 0.25]], "relaxed_in": "r²SCAN+rVV10", "starting_structure": "a measured one from the Crystallography Open Database"}, "values": {"band_gap_by_G₀W₀_from_PBE_in_eV": null, "least_direct_gap_by_G₀W₀_from_PBE_in_eV": null, "excess_of_the_least_direct_gap_over_the_band_gap_by_G₀W₀_from_PBE_in_eV": null}, "notes_on_the_results": {"notes": ["G₀W₀ from PBE: no result, since PBE leaves this crystal with no gap, or one under 0.1 eV, and so would screen it as a metal."]}, "run_times": {"this_calculation": ["PBE ground state for G₀W₀, unfinished (2 atoms, 4×4×4 k-mesh): 1 s on 4 vCPUs (AMD EPYC)."]}}